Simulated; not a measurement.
{"formula": "FeTi4S8", "space_group": "C2/m", "property": "core-level shift in X-ray photoemission", "of": {"line": "Fe 2p", "reference": "LaFePO, in space group 129"}, "method": {"name": "r²SCAN without spin–orbit coupling, with a core electron lifted to the Fermi level on one atom in a supercell of 52 atoms, and the valence electrons relaxed (ΔSCF). Our own script subtracts the reference crystal's result", "program": "VASP 6.6.1", "known_error": "Our only tests on magnets were ten lines of Fe, Co, Ni, NiO, Co₃Sn₂S₂, CuBi₂O₄ and VN (to which r²SCAN gives moments), of which divalent Cu's lay 1.5 eV below the measured one, and the others from 0.7 below to 0.4 above, while in ionic oxides without moments most lines were about 1 eV too high."}, "notes": ["A positive shift is a higher binding energy than the reference's. The initial-state part is from the level's depth in the ground state, and the screening part is positive where the hole is screened less well than in the reference. Satellites, vibrations and surfaces are left out.", "The level's depth is from the crystal's own cell, and the screening part from two runs of the supercell with the same settings, with the hole and without. There the hole's atom is a species of its own, and the others may have softer PAW files.", "The reference was calculated at its structure as relaxed in r²SCAN.", "The remaining notes are on the crystal's structure and ground state.", "Without a U, r²SCAN can turn an insulating sulfide or selenide with moments into a metal, as r²SCAN did GaV₄S₈ in our tests, though most such metals had no gap in HSE06 either.", "r²SCAN can give a metal moments that are too large, or that the real one lacks, and can choose the wrong order."], "caution": "Some of these results are doubtful; see the notes after them.", "values": {"binding_energy_from_the_fermi_level_eV": 706.92, "binding_energy_shift_eV": 0.12, "initial_state_part_eV": 0.66, "screening_part_eV": -0.54, "counted_from": "the Fermi level", "reference_counted_from": "the Fermi level"}, "structure": {"cell": {"a": 11.51, "b": 6.867, "c": 8.221, "beta": 133.82}, "sites": [["Fe", "2a", 0, 0, 0], ["Ti", "4h", 0, 0.2598, 0.5], ["Ti", "4i", 0.2551, 0, 0.0065], ["S", "4i", 0.0356, 0, 0.331], ["S", "4i", 0.459, 0, 0.6675], ["S", "8j", 0.2091, 0.2481, 0.1684]], "relaxed_in": "r²SCAN", "starting_structure": "a calculated one from the Materials Project"}, "ground_state": {"method": "r²SCAN", "program": "our DFT code", "energy_above_hull_meV_per_atom": 0, "magnetic_order": "ferromagnetic"}, "notes_on_the_results": {"notes": ["The spins were started in the crystal's ferromagnetic order. The reference, LaFePO, is calculated with no moments allowed, so any shift includes what the moments themselves do. The calculated moment on Fe, if it is real, would split the line into a multiplet. That is left out, since the level is averaged over both spins, so a spectrum's tallest peak may lie elsewhere. The hole changes its atom's valence moment from 3.2 to 1.9 μB. A real line then has satellites, and this is the energy of its best screened part."]}, "run_times": {"this_property": ["VASP, r²SCAN ground state with its core levels, 2 runs: 13 min (8 atoms, 648 k-points) and 23 min (13 atoms, 360 k-points, spin-polarised) on 16 vCPUs (AMD EPYC).", "VASP, r²SCAN ΔSCF core-level binding energy from a ground state and a core-hole run, 2 runs (3×3×3 k-mesh): 44 min (52 atoms, spin-polarised) and 51 min (64 atoms) on 16 vCPUs.", "Together these used 35 vCPU-hours.", "Its runs, timed or not, include those on its reference."]}}